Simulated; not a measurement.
{"formula": "Rh2IrZn", "space_group": "P4/mmm", "property": "Bader charges", "method": {"name": "r²SCAN, with Bader's analysis of the density", "program": "our DFT code", "known_error": "In our tests on over 100 crystals, our DFT code's and VASP's mean charges of an element differed by 0.01 e in the median, and by about 0.3 e at most, in perchlorates, where our DFT code's match a calculation with all the electrons."}, "notes": ["A Bader charge is not an oxidation state: in a salt it's usually smaller, and in an alloy it also counts how the atoms share the space.", "Our own script averages the atoms' charges, and gives any maximum of the density on a bond between two like atoms of a non-metal or metalloid to those atoms.", "Electrons between the atoms, as in an electride, count as an atom's unless the density has a maximum there.", "The values leave out spin–orbit coupling."], "structure": {"cell": {"a": 2.728, "c": 7.38}, "sites": [["Rh", "2g", 0, 0, 0.2509], ["Ir", "1c", 0.5, 0.5, 0], ["Zn", "1d", 0.5, 0.5, 0.5]], "relaxed_in": "r²SCAN", "starting_structure": "a calculated one from the Alexandria database"}, "values": {"mean_charges_e": {"Rh": -0.17, "Ir": -0.05, "Zn": 0.38}, "mean_basin_volumes_Å3": {"Rh": 14.5, "Ir": 14.7, "Zn": 11.1}}, "ground_state": {"method": "r²SCAN", "program": "our DFT code", "energy_above_hull_meV_per_atom": 46, "magnetic_order": "none"}, "run_times": {"this_property": ["Our DFT code, r²SCAN single point with Bader charges (4 atoms, 3,888 k-points): 32 s on 4 vCPUs (Intel Xeon)."]}}